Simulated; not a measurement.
{"formula": "Ba2PdPoO6", "space_group": "Fm-3m", "property": "refractive index and optical absorption", "method": {"name": "r²SCAN with spin–orbit coupling, by independent particles, with the shift that would give HSE06's gap without the coupling, and without excitons, local fields or phonons", "program": "dft"}, "notes": ["Optical spectrum by independent particles, in the DFT code with r²SCAN and spin–orbit coupling, on the structure that r²SCAN relaxed, without excitons, local fields or phonons. Each transition is smeared by 0.1 eV, which limits how well an onset is placed.", "The remaining notes are on the crystal's structure and ground state.", "Nearly all the compounds of Po from which the hull is built are copies of like elements' compounds, so a missing competing phase is likelier than usual.", "The ground state's two gaps alone don't show whether spin–orbit coupling has inverted the bands.", "Without spin–orbit coupling, the gap in r²SCAN of a compound of Pb, Bi or Po can be far wider than the real one, as it is in PbTe and Bi₂Te₃.", "With spin–orbit coupling a gap in r²SCAN is usually too narrow, unless the bands are inverted, so it needn't be nearer the real one than the gap without."], "caution": "Some of these results are doubtful; see the notes after them.", "values": {"refractive_index_at_589_nm": null, "onset_of_direct_absorption_at_1_per_μm_eV": null}, "structure": {"cell": {"a": 8.385}, "sites": [["Ba", "8c", 0.25, 0.25, 0.25], ["Pd", "4a", 0, 0, 0], ["Po", "4b", 0.5, 0.5, 0.5], ["O", "24e", 0.2429, 0, 0]], "relaxed_in": "r²SCAN", "starting_structure": "a guess, made by putting other elements into another crystal's structure, with its cell estimated from like compounds, by learned potentials and a fit to DFT's volumes"}, "ground_state": {"method": "r²SCAN", "program": "dft", "energy_above_hull_meV_per_atom": 0, "magnetic_order": "none"}, "notes_on_the_results": {"notes": ["Since the unshifted direct gap with the coupling is so narrow, none of the figures in these notes is given as a value.", "Every transition is moved up by 0.33 eV, which without the coupling would make the least direct gap 0.77 eV, as in HSE06. The coupling narrows r²SCAN's least direct gap by 0.30 eV, to 0.13 eV, which the shift makes 0.46 eV. The band gap is taken as 0.46 eV too, since the change in r²SCAN's would leave the one in HSE06 at 0.48 eV, above that direct gap.", "Averaged over polarisations, absorption reaches 1 per μm (10⁴ cm⁻¹) at 0.46 eV, which is at the band gap of 0.46 eV, and 10 per μm at 0.89 eV. At 589 nm (2.10 eV) it is 51 per μm.", "Up to 7 eV, the mean ε₂, smoothed by 0.1 eV, has peaks of 23 at 1.4 eV, 3.4 at 4.2 eV and 2.6 at 5.6 eV.", "With the ions held, the mean permittivity is 22.18 in the static limit, for a long-wave index of 4.71. At 589 nm the refractive index is 2.96. That photon's energy lies above the direct gap, so the index there is the real part of a complex one, and can change fast with the wavelength. The index doesn't rise from 656 nm to 486, where it is 3.07 and 2.20, so it has no Abbe number.", "Sunlight (AM1.5G) offers 66.8 mA/cm² above the band gap of 0.46 eV, of which a film 500 nm thick on a mirror, with no reflection at its front, absorbs 66.7. With only the radiative loss of a perfect absorber with that gap, the film's efficiency would be 12.9%.", "Without the coupling, by the same functional and shift, absorption would reach 1 per μm at 0.77 eV, which is 0.05 eV above its band gap of 0.72 eV; at 589 nm the absorption would be 48 per μm and the index 3.11; the film's efficiency would be 23.1%.", "The shift exceeds the unshifted direct gap with the coupling, so the strength of the absorption near the edge is uncertain. With the coupling the unshifted direct gap is under 0.15 eV. In this sum one k-point at so narrow a gap stands for its whole cell of the mesh, or is missed, so the absorption near the edge and the permittivity can be out several times over."], "on_the_method": {"known_error": "Our tests don't cover a spectrum that fails its checks."}}, "run_times": {"this_property": ["r²SCAN single point (10 atoms, 4×4×4 k-mesh): 6 s on 4 vCPUs (Intel Xeon).", "HSE06 single point with band energies (10 atoms, 5×5×5 k-mesh, bands at 3 k-points): 35 s on 16 vCPUs (Intel Xeon).", "HSE06 single point (10 atoms, 5×5×5 k-mesh): 31 s on 16 vCPUs (Intel Xeon).", "r²SCAN+SOC single point with band energies (10 atoms, 5×5×5 k-mesh, with a search for the band edges over many further k-points): 64 s on 16 vCPUs (Intel Xeon).", "r²SCAN+SOC ground state and band symmetries (10 atoms, 6×6×6 k-mesh): 20 s on 16 vCPUs (Intel Xeon).", "r²SCAN+SOC single point with independent-particle optics (10 atoms, 6×6×6 k-mesh, 30×30×30 k-mesh for the optics, 94 empty bands): 38 min on 16 vCPUs (Intel Xeon).", "r²SCAN single point with independent-particle optics (10 atoms, 6×6×6 k-mesh, 30×30×30 k-mesh for the optics, 47 empty bands): 2.9 min on 16 vCPUs (Intel Xeon).", "r²SCAN single point with independent-particle optics (10 atoms, 6×6×6 k-mesh, 47 empty bands, k·p interpolation between the k-points): 5.5 min on 4 vCPUs (Intel Xeon).", "Together these used 12 vCPU-hours."]}}